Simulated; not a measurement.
{"formula": "C13H10BrNO2", "space_group": "P-1", "property": "Bader charges", "method": {"name": "r²SCAN+rVV10, with Bader's analysis of the density", "program": "our DFT code", "known_error": "In our tests on over 100 crystals, our DFT code's and VASP's mean charges of an element differed by 0.01 e in the median, and by about 0.3 e at most, in perchlorates, where our DFT code's match a calculation with all the electrons."}, "notes": ["Sites are numbered by element in the order of the structure's list, and are given only where an element's atoms differ by 0.05 e or more.", "A Bader charge is not an oxidation state: in a salt it's usually smaller, and in an alloy it also counts how the atoms share the space.", "Our own script averages the atoms' charges, and gives any maximum of the density on a bond between two like atoms of a non-metal or metalloid to those atoms.", "The remaining notes are on the crystal's structure and ground state.", "In a crystal of molecules, the gap in r²SCAN+rVV10 was typically 35 to 45% narrower than by G₀W₀ in our tests."], "values": {"mean_charges_e": {"C": 0.23, "H": 0.08, "O": -1.17, "N": -1.29, "Br": -0.09}, "charges_of_unlike_sites_e": {"C1": -0.1, "C2": 0.01, "C3": 0.03, "C4": 1.04, "C5": -0.04, "C6": 0.02, "C7": -0.03, "C8": -0.03, "C9": 0.95, "C10": 0.49, "C11": 0.45, "C12": 0.14, "C13": 0.01, "H1": 0.08, "H2": 0.11, "H3": 0.09, "H4": 0.09, "H5": 0.08, "H6": 0.12, "H7": 0.05, "H8": 0.05, "H9": 0.05, "H10": 0.06, "O1": -1.21, "O2": -1.12}, "mean_basin_volumes_Å3": {"C": 9.0, "H": 6.3, "O": 16.1, "N": 22.9, "Br": 34.5}}, "structure": {"cell": {"a": 7.498, "b": 8.974, "c": 9.233, "alpha": 84.59, "beta": 74.08, "gamma": 67.02}, "sites": [["C", "2i", 0.0152, 0.4108, 0.201], ["C", "2i", 0.0624, 0.6705, 0.8702], ["C", "2i", 0.0937, 0.4311, 0.7451], ["C", "2i", 0.1439, 0.8278, 0.4098], ["C", "2i", 0.1951, 0.9055, 0.2603], ["C", "2i", 0.2551, 0.5945, 0.8902], ["C", "2i", 0.2832, 0.356, 0.7683], ["C", "2i", 0.31, 0.7576, 0.4885], ["C", "2i", 0.3421, 0.0691, 0.7851], ["C", "2i", 0.3618, 0.4359, 0.8394], ["C", "2i", 0.4129, 0.8241, 0.1778], ["C", "2i", 0.4361, 0.1853, 0.729], ["C", "2i", 0.4593, 0.8408, 0.4412], ["H", "2i", 0.0268, 0.2069, 0.0878], ["H", "2i", 0.0322, 0.3683, 0.69], ["H", "2i", 0.0964, 0.907, 0.192], ["H", "2i", 0.1641, 0.0319, 0.2849], ["H", "2i", 0.2447, 0.767, 0.6101], ["H", "2i", 0.3166, 0.6553, 0.9468], ["H", "2i", 0.3836, 0.6277, 0.4599], ["H", "2i", 0.3778, 0.9702, 0.4654], ["H", "2i", 0.4269, 0.2048, 0.4956], ["H", "2i", 0.4479, 0.8804, 0.069], ["O", "2i", 0.022, 0.1752, 0.5362], ["O", "2i", 0.4505, 0.6572, 0.1474], ["N", "2i", 0.2649, 0.9795, 0.8337], ["Br", "2i", 0.2828, 0.3052, 0.2183]], "relaxed_in": "r²SCAN+rVV10", "starting_structure": "a measured one from the Crystallography Open Database"}, "ground_state": {"method": "r²SCAN+rVV10", "program": "our DFT code", "energy_above_hull_meV_per_atom": 299, "magnetic_order": "none"}, "notes_on_the_results": {"notes": ["The basins leave out 2% of the cell, where the density is under 0.001 electrons per bohr³."]}, "run_times": {"this_property": ["Our DFT code, r²SCAN+rVV10 single point with Bader charges (54 atoms, 80 k-points): 50 s on 16 vCPUs (Intel Xeon)."]}}